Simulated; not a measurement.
{"formula": "CoSb3", "space_group": "Im-3", "property": "the elastic constants, and the bulk, shear and Young's moduli", "method": {"name": "small strains, starting from the crystal as relaxed in r²SCAN", "program": "VASP 6.6.1", "run_in": "r²SCAN", "as_run": ["VASP strained the relaxed crystal, in r²SCAN."], "in_general": "The cell is strained slightly along each independent direction, its atoms are relaxed, and the elastic constants are read from the stresses, in the ground state's own method and magnetic order. The moduli are Hill's means for a dense polycrystal at 0 K. They say how a perfect crystal gives at first, and nothing of when it yields or breaks. Our DFT code, VASP or ABINIT gives the forces and stresses, and our own scripts fit the constants to them. Outside our DFT code they also relax the atoms, and they correct VASP's stress for its cutoff."}, "notes": ["VASP strained the relaxed crystal, in r²SCAN."], "structure": {"cell": {"a": 9.061}, "sites": [["Co", "8c", 0.25, 0.25, 0.25], ["Sb", "24g", 0, 0.1586, 0.334]], "relaxed_in": "r²SCAN", "starting_structure": "a measured one from the Crystallography Open Database"}, "values": {"bulk_modulus_in_GPa": 92, "shear_modulus_in_GPa": 66, "Young's_modulus_in_GPa": 159}, "notes_on_the_results": {"notes": ["Elastic constants in GPa (atoms relaxed under strains of about 1%): C₁₁ = 200, C₁₂ = 37.6, C₄₄ = 57.1.", "A polycrystal, by Hill's mean: bulk modulus 91.7 GPa, shear modulus 65.8 GPa, Young's modulus 159 GPa, Poisson's ratio 0.21."]}, "run_times": {"this_calculation": ["The learned potential PET-OMat, finite-difference Hessian to precondition DFT's relaxation, 2 runs (16 atoms): 11 to 12 s each on 4 vCPUs (AMD EPYC).", "VASP, r²SCAN relaxation in a fixed cell for the elastic constants, 2 runs (16 atoms, 8×8×8 k-mesh): 2.4 h (5 steps) and 5.2 h (14 steps) on 32 vCPUs (AMD EPYC).", "Together these used 243 vCPU-hours."]}}